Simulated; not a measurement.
{"formula": "Cs3K2P4", "space_group": "C2/m", "property": "band gap", "method": {"name": "HSE06, without phonons or spin–orbit coupling", "program": "dft", "known_error": "We have no test on such magnets, and in our tests on 44 magnetic insulators of 3d metals HSE06 missed the measured gap by 0.7 eV on average."}, "notes": ["Whether the gap is direct is judged in the zone of the magnetic cell, which is twice as large as the crystal's primitive cell and folds its bands.", "The remaining notes are on the crystal's structure and ground state.", "r²SCAN+rVV10 can choose the wrong magnetic order, or give one to a crystal that really has none."], "values": {"band_gap_eV": 0.6, "gap_type": "indirect", "least_direct_gap_eV": 0.89, "sizes_of_the_largest_moments_within_atomic_spheres_μB": {"P": 0.11}}, "structure": {"cell": {"a": 11.687, "b": 5.296, "c": 10.55, "beta": 114.65}, "sites": [["Cs", "2a", 0, 0, 0], ["Cs", "4i", 0.2427, 0, 0.8307], ["K", "4i", 0.1189, 0, 0.4196], ["P", "4i", 0.4166, 0, 0.3981], ["P", "4i", 0.4761, 0, 0.2278]], "relaxed_in": "r²SCAN+rVV10", "starting_structure": "a calculated one from the Open Quantum Materials Database"}, "ground_state": {"method": "r²SCAN+rVV10", "program": "dft", "energy_above_hull_meV_per_atom": 13, "band_gap_eV": 0.2, "magnetic_order": "antiferromagnetic"}, "run_times": {"this_property": ["HSE06 single point with band energies, 2 runs (18 atoms, 12 k-points, bands at 7 k-points, spin-polarised): 19 to 20 s each on 32 vCPUs (AMD EPYC)."]}}